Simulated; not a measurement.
{"formula": "BaZrV2O8", "space_group": "P-3m1", "property": "relaxed structure and formation energy", "method": {"name": "r²SCAN", "program": "dft", "known_error": "On oxides and halides in our tests, it missed measured formation enthalpies by 0.07 eV per atom and volumes by 1% on average. Its competing phases and elements may have used any of our builds. Put on one zero, their energies agreed within 0.13 meV per atom in nine of ten, but about one magnetic run in fifty ended in another state."}, "notes": ["The hull is built from a list of measured and predicted phases of these elements, in the same method. Most of those were relaxed by a learned potential and then loosely by DFT, which in a few left the potential's cell as it was.", "In our tests the cohesive energies of 22 transition metals missed by 0.4 eV per atom on average, and a compound carries its elements' errors in proportion.", "A label such as O1 counts that element's sites, in the structure's order.", "The formation energy is relative to bcc Ba, ω-Zr (lower in r²SCAN than its usual form), bcc V and O₂ molecules.", "Our list of phases has no other structure of this formula, so none was compared.", "In our tests on thirteen oxides of pentavalent V, the gap in r²SCAN was from 13% narrower than the measured one to 30% wider, and more often wider."], "caution": "Some of these results are doubtful; see the notes after them.", "values": {"formation_energy_eV_per_atom": -3.079, "energy_above_hull_meV_per_atom": 0, "cohesive_energy_eV_per_atom": 6.39, "band_gap_eV": 3.44, "gap_is_direct": true, "least_direct_gap_eV": 3.44, "density_g_per_cm3": 3.8, "volume_Å3_per_atom": 16.71, "magnetic_order": "none", "dimensions_of_bonding": 3, "is_polar": false, "nearest_neighbours_Å": {"V–O": 1.64, "Zr–O": 2.08, "Ba–O": 2.84}, "neighbours": {"Ba": "12 O (6 at 2.84 and 6 at 3.25 Å)", "Zr": "6 O at 2.08 Å [ZrO₆ octahedron, angles 84 to 96°]", "V": "4 O (1 at 1.64 and 3 at 1.73 Å) [VO₄ tetrahedron]", "O1": "1 V at 1.64 Å and 3 Ba at 3.25 Å", "O2": "1 V at 1.73 Å, 1 Zr at 2.08 Å (V–O–Zr 159°) and 1 Ba at 2.84 Å"}, "shortest_distances_of_other_pairs_Å": {"Ba–Zr": 3.66, "Ba–V": 3.71, "Zr–V": 3.74}, "lowest_mixture_of_other_formulas": [{"formula": "Ba2V2O7", "space_group": "P-1", "share_of_atoms": 0.458, "formation_energy_eV_per_atom": -3.049, "structure_is_from": "the Materials Project"}, {"formula": "ZrV2O7", "space_group": "Pa-3", "share_of_atoms": 0.417, "formation_energy_eV_per_atom": -2.892, "structure_is_from": "the Materials Project"}, {"formula": "ZrO2", "space_group": "P2_1/c", "share_of_atoms": 0.125, "formation_energy_eV_per_atom": -3.742, "structure_is_from": "the Materials Project"}], "energy_above_that_mixture_meV_per_atom": -8}, "structure": {"cell": {"a": 5.627, "c": 7.311}, "sites": [["Ba", "1a", 0, 0, 0], ["Zr", "1b", 0, 0, 0.5], ["V", "2d", "1/3", "2/3", 0.2462], ["O", "2d", "1/3", "2/3", 0.0217], ["O", "6i", 0.1648, 0.8352, 0.3196]], "relaxed_in": "r²SCAN", "before_relaxation": {"source": "a calculated one, made by putting other elements into a structure from the Materials Project or the Crystallography Open Database and relaxing it with the learned potential PET-OMat", "space_group": "P-3m1", "cell": {"a": 5.713, "c": 7.408}, "sites": [["Ba", "1a", 0, 0, 0], ["Zr", "1b", 0, 0, 0.5], ["V", "2d", "1/3", "2/3", 0.2494], ["O", "2d", "1/3", "2/3", 0.0233], ["O", "6i", 0.1638, 0.8362, 0.322]]}}, "notes_on_the_results": {"notes": ["A learned potential took the relaxation's first steps, and DFT finished it. Its relaxation looked for no distortion of lower symmetry, except any that an order of spins or orbitals brings. A separate calculation of its harmonic phonons, in the same method, gave an imaginary mode. That may mean that the crystal would distort at 0 K. These values are for the structure as given.", "Through its 12 O, Ba shares faces with 2 Zr, and edges with 6 Ba and 6 V. Through its 6 O, Zr shares faces with 2 Ba, and corners with 6 V. Through its 4 O, V shares edges with 3 Ba, and corners with 3 Zr.", "The relaxed crystal is itself among the listed phases, one from Alexandria.", "No moments survive from a start with parallel spins.", "The band gap is direct, at Γ."]}, "run_times": {"relaxation_and_ground_state": ["r²SCAN single point, 2 runs (12 atoms): 6 s (48 k-points, spin-polarised) and 10 s (240 k-points) on 4 vCPUs (AMD EPYC).", "r²SCAN relaxation (12 atoms, 48 k-points, 7 steps): 8 s on 4 vCPUs (AMD EPYC).", "r²SCAN single point with band energies, 2 runs (12 atoms, 4×4×4 k-mesh): 9 s (bands at 38 k-points) and 9 s (bands at 7 k-points) on 4 vCPUs (AMD EPYC).", "Together these used 2.8 vCPU-minutes."]}}